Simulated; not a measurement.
{"material": "PbBi₂Te₄ on HfS₂", "family": "stacked monolayers of unlike semiconductors", "design": {"first": "HfS2", "second": "PbBi2Te4"}, "what": "The band offsets of one monolayer on another. The barrier for an electron is the second sheet's conduction edge less the first's, and for a hole the first's valence edge less the second's. Where a sheet's two faces are of different elements, the one named last faces the other sheet. A polar sheet's free structure may be given either way up. No sheet's stability was tested. Structures are Cartesian, in Å.", "method": "The programs are VASP 6.6.1 (our patched build r9) and our DFT code, both without spin polarisation. Each free sheet is relaxed in r²SCAN+rVV10 in VASP, within its structure type, after a rough relaxation in PBEsol. Its band edges against the vacuum are from HSE06 in VASP, plus a shift by spin–orbit coupling. Its r²SCAN edges, which are given for comparison, are also VASP's, without the coupling. For HfS₂, the spin–orbit shift is from r²SCAN in VASP. For PbBi₂Te₄, the spin–orbit shift is the difference between HSE06's bands with and without the coupling, in our DFT code. That sheet's bands are then interpolated onto a finer k-mesh, with the help of r²SCAN's bands with the coupling, also from our DFT code. A slightly strained common cell gives the spacing, the binding and the dipole that joining makes, which is added to the offsets. The stack is relaxed in r²SCAN+rVV10 in VASP, with no dipole correction, and then in our DFT code, with a dipole correction, to forces of 0.03 eV/Å. Its binding and dipole are from single points in r²SCAN+rVV10 in our DFT code, with a dipole correction and without spin–orbit coupling. The common cell stands for a twisted or incommensurate stack, on which the spacing and binding depend. The sheets' mixing of states and screening of each other are left out, as are excitons, and an alloy is one ordered cell. The check against measurements used only VASP, with spin–orbit shifts from r²SCAN, so the steps in our DFT code are untested against measurement.", "check_against_measurements": {"summary": "No barrier for electrons was scored against a measurement in this family. Five between dichalcogenides of Mo, W or Pt were missed by 0.07 eV on average (Baranowski 2017, Li 2021, Catanzaro 2023, Zhao 2024, Zhang 2025). The one that was found for another sheet, from MoS₂ into BN, is converted from two measurements for holes that disagree (Xing 2020, Huberich 2026), and the calculation is 1.3 eV under their mean. The barrier for holes failed its check, mostly through doubtful measurements that it missed by up to 2.8 eV, as from WSe₂ into SnS₂ (Zribi 2019). It was 0.4 to 0.5 eV too small into BN from three dichalcogenides (Ulstrup 2019, Sushko 2020, Magorrian 2022), and 0.4 too large from MoSe₂ into PbI₂ (Xiao 2020). From WS₂ into GaS it is 0.97 eV, against 0.58 for stoichiometric GaS and 0.92 for a sulphur-poor film (Lu 2021). The least change below is a guess from those misses. No binding energy was checked.", "properties": {"barrier for electrons": {"bar": "unchecked", "least_change_taken_as_resolved": "0.6 eV"}}, "failed": {"barrier for holes": "an error in a change of 1.12 eV, against a bar of 0.35 and 1.07 for predicting no change, mostly through three doubtful measurements among nine"}}, "caution": "Some of these results are doubtful; see the notes after them.", "first": {"name": "HfS2", "formula": "HfS2", "structure_type": "octahedra, like CdI₂", "edges_against_the_facing_vacuum_eV": {"r2SCAN": {"valence": -6.692, "conduction": -5.065}, "HSE06": {"valence": -6.999, "conduction": -4.911}, "HSE06_with_spin_orbit_shift": {"valence": -6.925, "conduction": -4.918}}, "edges_in_this_cell's_zone": ["Γ", "M"], "gap_eV": 2.007, "least_direct_gap_eV": 2.883, "vacuum_rise_from_far_to_facing_side_eV": 0.0, "before_relaxing": {"symbols": ["S", "Hf", "S"], "cell": [[3.6465, 0.0, 0.0], [-1.82325, 3.157962, 0.0], [0.0, 0.0, 16.877623]], "positions": [[-0.0, 2.105308, 7.0], [0.0, 0.0, 8.438812], [1.82325, 1.052654, 9.877623]]}, "relaxed": {"symbols": ["S", "Hf", "S"], "cell": [[3.628752, 0.0, 0.0], [-1.814376, 3.142591, 0.0], [0.0, 0.0, 16.875097]], "positions": [[-0.0, 2.095061, 7.0], [-0.0, 0.0, 8.437548], [1.814376, 1.04753, 9.875097]]}}, "second": {"name": "PbBi2Te4", "formula": "PbBi2Te4", "structure_type": "seven planes, like GeBi₂Te₄", "edges_against_the_facing_vacuum_eV": {"r2SCAN": {"valence": -5.625, "conduction": -4.274}, "HSE06": {"valence": -5.757, "conduction": -4.276}, "HSE06_with_spin_orbit_shift": {"valence": -5.534, "conduction": -5.085}}, "edges_in_this_cell's_zone": ["0.12 Å⁻¹ from Γ", "Γ"], "gap_eV": 0.449, "least_direct_gap_eV": 0.602, "vacuum_rise_from_far_to_facing_side_eV": 0.0, "before_relaxing": {"symbols": ["Bi", "Te", "Te", "Pb", "Te", "Bi", "Te"], "cell": [[4.467684, -0.0, 0.0], [-2.233842, 3.869128, 0.0], [0.0, 0.0, 25.323528]], "positions": [[0.0, -0.0, 16.65275], [0.0, 2.579418, 14.619537], [2.233842, 1.289709, 18.323528], [2.233842, 1.289709, 12.661764], [0.0, 0.0, 10.703991], [0.0, 2.579418, 8.670778], [2.233842, 1.289709, 7.0]]}, "relaxed": {"symbols": ["Bi", "Te", "Te", "Pb", "Te", "Bi", "Te"], "cell": [[4.429005, 0.0, 0.0], [-2.214503, 3.835631, 0.0], [0.0, 0.0, 25.330709]], "positions": [[2.214503, 3.835631, 16.651741], [0.0, 2.557087, 14.618971], [2.214503, 1.278544, 18.330709], [2.214503, 1.278544, 12.665354], [4.429005, 0.0, 10.711737], [0.0, 2.557087, 8.678968], [2.214503, 1.278544, 7.0]]}}, "alignment": "type I, with both carriers lowest in PbBi₂Te₄", "barriers_from_first_into_second_eV": {"electron": -0.267, "hole": -1.291}, "stack": {"principal_strains": [[0.0078, 0.0078], [-0.0076, -0.0076]], "spacing_A": 3.443, "rigid_binding_meV_per_A2": 13.19, "rise_of_second_sheet_by_the_dipole_eV": -0.099, "before_relaxing": {"symbols": ["S", "Hf", "S", "S", "Hf", "S", "S", "Hf", "S", "S", "Hf", "S", "S", "Hf", "S", "S", "Hf", "S", "S", "Hf", "S", "S", "Hf", "S", "S", "Hf", "S", "S", "Hf", "S", "S", "Hf", "S", "S", "Hf", "S", "S", "Hf", "S", "Bi", "Te", "Te", "Pb", "Te", "Bi", "Te", "Bi", "Te", "Te", "Pb", "Te", "Bi", "Te", "Bi", "Te", "Te", "Pb", "Te", "Bi", "Te", "Bi", "Te", "Te", "Pb", "Te", "Bi", "Te", "Bi", "Te", "Te", "Pb", "Te", "Bi", "Te", "Bi", "Te", "Te", "Pb", "Te", "Bi", "Te", "Bi", "Te", "Te", "Pb", "Te", "Bi", "Te", "Bi", "Te", "Te", "Pb", "Te", "Bi", "Te", "Bi", "Te", "Te", "Pb", "Te", "Bi", "Te"], "cell": [[13.185725, 0.0, 0.0], [-6.592862, 11.419172, 0.0], [0.0, 0.0, 31.697806]], "positions": [[-1.521429, 9.076778, 7.0], [-3.042859, 10.540775, 8.437548], [-3.550003, 8.49118, 9.875097], [2.028574, 8.19838, 7.0], [0.507144, 9.662377, 8.437548], [0.0, 7.612782, 9.875097], [5.578577, 7.319982, 7.0], [4.057147, 8.783979, 8.437548], [3.550003, 6.734384, 9.875097], [9.12858, 6.441584, 7.0], [7.60715, 7.905581, 8.437548], [7.100006, 5.855986, 9.875097], [-0.507143, 5.563186, 7.0], [-2.028573, 7.027183, 8.437548], [-2.535716, 4.977588, 9.875097], [3.04286, 4.684788, 7.0], [1.52143, 6.148785, 8.437548], [1.014287, 4.09919, 9.875097], [6.592863, 3.806391, 7.0], [5.071433, 5.270387, 8.437548], [4.56429, 3.220792, 9.875097], [10.142866, 2.927993, 7.0], [8.621436, 4.391989, 8.437548], [8.114293, 2.342395, 9.875097], [0.507144, 2.049595, 7.0], [-1.014286, 3.513592, 8.437548], [11.664295, 1.463997, 9.875097], [4.057147, 1.171197, 7.0], [2.535717, 2.635194, 8.437548], [2.028573, 0.585599, 9.875097], [7.60715, 0.292799, 7.0], [6.08572, 1.756796, 8.437548], [-1.014286, 11.126373, 9.875097], [4.564291, 10.833574, 7.0], [9.635722, 0.878398, 8.437548], [2.535717, 10.247975, 9.875097], [-5.071432, 9.955176, 7.0], [0.0, 0.0, 8.437548], [6.08572, 9.369578, 9.875097], [-1.887621, 3.97639, 15.046065], [-1.887621, 6.513985, 17.078835], [9.100484, 5.245187, 13.367097], [9.100484, 5.245187, 19.032452], [6.902863, 3.976391, 20.986069], [-1.887621, 6.513985, 23.018838], [9.100484, 5.245187, 24.697806], [2.507621, 3.97639, 15.046065], [2.507621, 6.513985, 17.078835], [0.31, 5.245187, 13.367097], [0.31, 5.245187, 19.032452], [-1.887621, 3.976391, 20.986069], [2.507621, 6.513985, 23.018838], [0.31, 5.245187, 24.697806], [6.902863, 3.97639, 15.046065], [6.902863, 6.513985, 17.078835], [4.705242, 5.245187, 13.367097], [4.705242, 5.245187, 19.032452], [2.507621, 3.976391, 20.986069], [6.902863, 6.513985, 23.018838], [4.705242, 5.245187, 24.697806], [0.31, 0.169999, 15.046065], [0.31, 2.707594, 17.078835], [11.298105, 1.438796, 13.367097], [11.298105, 1.438796, 19.032452], [9.100484, 0.17, 20.986069], [0.31, 2.707594, 23.018838], [11.298105, 1.438796, 24.697806], [4.705241, 0.169999, 15.046065], [4.705242, 2.707594, 17.078835], [2.507621, 1.438796, 13.367097], [2.507621, 1.438796, 19.032452], [0.31, 0.17, 20.986069], [4.705242, 2.707594, 23.018838], [2.507621, 1.438796, 24.697806], [9.100483, 0.169999, 15.046065], [9.100483, 2.707594, 17.078835], [6.902863, 1.438796, 13.367097], [6.902863, 1.438796, 19.032452], [4.705242, 0.17, 20.986069], [9.100483, 2.707594, 23.018838], [6.902863, 1.438796, 24.697806], [-4.085242, 7.782781, 15.046065], [-4.085241, 10.320375, 17.078835], [6.902863, 9.051578, 13.367097], [6.902863, 9.051578, 19.032452], [4.705242, 7.782782, 20.986069], [-4.085241, 10.320375, 23.018838], [6.902863, 9.051578, 24.697806], [0.31, 7.782781, 15.046065], [0.31, 10.320375, 17.078835], [-1.88762, 9.051578, 13.367097], [-1.88762, 9.051578, 19.032452], [-4.085241, 7.782782, 20.986069], [0.31, 10.320375, 23.018838], [-1.88762, 9.051578, 24.697806], [4.705242, 7.782781, 15.046065], [4.705242, 10.320375, 17.078835], [2.507622, 9.051578, 13.367097], [2.507622, 9.051578, 19.032452], [0.310001, 7.782782, 20.986069], [4.705242, 10.320375, 23.018838], [2.507622, 9.051578, 24.697806]]}, "relaxed": {"symbols": ["S", "Hf", "S", "S", "Hf", "S", "S", "Hf", "S", "S", "Hf", "S", "S", "Hf", "S", "S", "Hf", "S", "S", "Hf", "S", "S", "Hf", "S", "S", "Hf", "S", "S", "Hf", "S", "S", "Hf", "S", "S", "Hf", "S", "S", "Hf", "S", "Bi", "Te", "Te", "Pb", "Te", "Bi", "Te", "Bi", "Te", "Te", "Pb", "Te", "Bi", "Te", "Bi", "Te", "Te", "Pb", "Te", "Bi", "Te", "Bi", "Te", "Te", "Pb", "Te", "Bi", "Te", "Bi", "Te", "Te", "Pb", "Te", "Bi", "Te", "Bi", "Te", "Te", "Pb", "Te", "Bi", "Te", "Bi", "Te", "Te", "Pb", "Te", "Bi", "Te", "Bi", "Te", "Te", "Pb", "Te", "Bi", "Te", "Bi", "Te", "Te", "Pb", "Te", "Bi", "Te"], "cell": [[13.185725, 0.0, 0.0], [-6.592862, 11.419172, 0.0], [0.0, 0.0, 31.700868]], "positions": [[-1.419519, 9.087347, 7.035723], [-2.949334, 10.555087, 8.440217], [-3.471347, 8.513488, 9.880115], [2.103337, 8.2153, 7.022082], [0.601533, 9.686156, 8.467309], [0.099811, 7.634472, 9.905043], [5.670705, 7.321057, 7.013739], [4.147614, 8.809133, 8.412386], [3.645505, 6.776079, 9.879805], [9.234372, 6.457523, 7.030582], [7.699176, 7.924267, 8.430967], [7.196525, 5.886744, 9.887311], [-0.40717, 5.607091, 7.022151], [-1.931504, 7.046575, 8.474668], [-2.422923, 4.980806, 9.877547], [3.14561, 4.716453, 7.028915], [1.618461, 6.170627, 8.463596], [1.107458, 4.101063, 9.858497], [6.685091, 3.827886, 7.04333], [5.165378, 5.290906, 8.469614], [4.646691, 3.232149, 9.888706], [10.227259, 2.969457, 6.995077], [8.719651, 4.414297, 8.458782], [8.232631, 2.356, 9.873055], [0.617553, 2.086587, 6.969967], [-0.911935, 3.53494, 8.406359], [11.773785, 1.476509, 9.803007], [4.169602, 1.187657, 7.020753], [2.633274, 2.651875, 8.424835], [2.098352, 0.595186, 9.827439], [7.679741, 0.311075, 7.01995], [6.181883, 1.776972, 8.467711], [-0.928062, 11.143594, 9.89351], [4.6431, 10.847865, 6.96296], [9.733001, 0.904201, 8.399865], [2.648742, 10.287597, 9.851294], [-4.955998, 9.955296, 6.985038], [0.094463, 0.019311, 8.366282], [6.173063, 9.412993, 9.817762], [-1.956151, 3.968653, 15.003803], [-1.943976, 6.495821, 17.058014], [9.043181, 5.235011, 13.297991], [9.039795, 5.228365, 19.012991], [6.842731, 3.963512, 20.980027], [-1.947398, 6.500355, 23.027405], [9.040999, 5.232823, 24.719093], [2.448408, 3.9749, 14.997628], [2.453675, 6.508525, 17.050602], [0.235478, 5.241745, 13.305025], [0.253503, 5.233353, 19.01637], [-1.945036, 3.962882, 20.977378], [2.449008, 6.501212, 23.027403], [0.251224, 5.23119, 24.717032], [6.844536, 3.96558, 14.986668], [6.850141, 6.496666, 17.040858], [4.65009, 5.234441, 13.294376], [4.649056, 5.23354, 19.010617], [2.45211, 3.963096, 20.978177], [6.842559, 6.500093, 23.028419], [4.645101, 5.231933, 24.720377], [0.255148, 0.16045, 15.011008], [0.252656, 2.699523, 17.045073], [11.22224, 1.419019, 13.328137], [11.238027, 1.426249, 19.009545], [9.039781, 0.160982, 20.976972], [0.251529, 2.694426, 23.024659], [11.239923, 1.426193, 24.715995], [4.654562, 0.160555, 14.996341], [4.643855, 2.700282, 17.039755], [2.452813, 1.445564, 13.317079], [2.449737, 1.428132, 19.009776], [0.250795, 0.156246, 20.974135], [4.645448, 2.694504, 23.029146], [2.447692, 1.424282, 24.717798], [9.030011, 0.144946, 15.005132], [9.036116, 2.689151, 17.042678], [6.840159, 1.419911, 13.297867], [6.83959, 1.427211, 19.012447], [4.643947, 0.157328, 20.978814], [9.040485, 2.694999, 23.027303], [6.844502, 1.426413, 24.719658], [-4.131082, 7.771251, 14.999084], [-4.144149, 10.3059, 17.048448], [6.863943, 9.035649, 13.320984], [6.844849, 9.036956, 19.009791], [4.645657, 7.770307, 20.977448], [-4.145868, 10.306546, 23.02598], [6.841664, 9.039271, 24.717239], [0.246064, 7.765869, 15.003221], [0.242445, 10.307971, 17.055599], [-1.932985, 9.043171, 13.298944], [-1.949266, 9.037401, 19.018228], [-4.147156, 7.766464, 20.978667], [0.249728, 10.308399, 23.027646], [-1.947598, 9.038753, 24.717485], [4.647892, 7.761266, 14.998177], [4.646135, 10.307229, 17.043904], [2.442513, 9.017668, 13.308616], [2.448378, 9.040581, 19.015126], [0.251217, 7.770996, 20.979835], [4.64561, 10.30801, 23.024263], [2.448682, 9.039739, 24.71686]]}}, "notes_on_the_results": {"warnings": ["One barrier is too near zero for this method to settle the type of alignment."]}, "run_times": ["HSE06 bands of a free sheet in our DFT code, on 12×12 k-points (7 atoms): 84 s on 16 vCPUs (Intel Xeon).", "HSE06 bands of a free sheet with spin–orbit coupling in our DFT code, on 12×12 k-points (7 atoms): 1,118 s on 16 vCPUs (Intel Xeon).", "r²SCAN bands of a free sheet with spin–orbit coupling in our DFT code, on 24×24 k-points (7 atoms): 52 s on 16 vCPUs (Intel Xeon).", "relaxation in r²SCAN+rVV10, in our DFT code (102 atoms): 234 s on 16 vCPUs (Intel Xeon).", "single point in r²SCAN+rVV10, in our DFT code, 3 runs (39 to 102 atoms): 36 to 61 s each on 16 vCPUs (AMD EPYC, Intel Xeon)."]}